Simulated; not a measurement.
{"formula": "MgF2", "space_group": "P4_2/mnm", "property": "relaxed structure and ground state", "method": {"name": "OFR2", "program": "VASP 6.6.1", "in_general": "The crystal is relaxed with density functional theory in VASP, a plane-wave PAW code, using OFR2, a meta-GGA functional that takes the density's Laplacian in place of the orbitals' kinetic energy, with spin. DFT starts from a learned potential's guess (PET-MAD or PET-OMat) where that lies near the starting structure, and from the starting structure too where the guess goes far. A few collinear magnetic orders are tried wherever a moment survives, and the relaxation keeps the starting symmetry unless such an order lowers it. All this is at 0 K, for perfectly ordered crystals, without zero-point energy, spin–orbit coupling, a Hubbard U or long-range dispersion forces. VASP gives the energies, forces and stresses, and our own optimiser moves the atoms and the cell, with the stress corrected for the finite cutoff. In our tests 14 of 17 magnets with up to four atoms gave a result, for 4 to 38 core-hours each, and most larger ones hadn't after three hours on 16 CPUs. Its stress missed its energy's slope by enough to move the volumes of elemental H, Mn and Fe by 4 to 5%, and its forces on Zr were noisy by up to 0.08 eV/Å. Two elements that it doesn't take here converged in it to energies that seem too low by over 0.1 eV per atom, and a compound could do the same.", "caveats": ["In our tests this functional took one or more elements, which it isn't run on, to energies that seem too low by over 0.1 eV per atom. A compound could do the same."]}, "structure": {"cell": {"a": 4.606, "c": 3.039}, "sites": [["Mg", "2a", 0, 0, 0], ["F", "4f", 0.303, 0.303, 0]], "relaxed_in": "OFR2", "starting_structure": "a measured one from the Crystallography Open Database", "before_relaxation": {"space_group": "P4_2/mnm", "cell": {"a": 4.625, "c": 3.052}, "sites": [["Mg", "2a", 0, 0, 0], ["F", "4f", 0.303, 0.303, 0]]}}, "values": {"volume_Å3_per_atom": 10.75, "density_g_per_cm3": 3.21, "formation_energy_eV_per_atom": -3.509, "band_gap_eV": 7.2, "least_direct_gap_eV": 7.2, "magnetic_order": "none"}, "measured": ["Measured at an unlisted temperature: a = 4.625 Å and c = 3.052 Å (Baur, Acta Crystallographica, 1956; COD 9007434). The relaxed volume is 1.2% smaller. In the measured cell, the relaxed fractional coordinates put every atom within 0.01 Å of its measured place."], "notes_on_the_results": {"notes": ["Relaxed MgF₂: space group P4_2/mnm, 6 atoms in the primitive cell, 10.75 Å³ per atom, 3.21 g/cm³", "Neighbours: Mg has 6 F (2 at 1.97 and 4 at 1.99 Å) [MgF₆ octahedron, angles 80 to 100°]. F has 3 Mg (1 at 1.97 and 2 at 1.99 Å). The shortest Mg–Mg distance is 3.04 Å.", "Formation energy: −3.509 eV per atom, from hcp Mg (space group P6_3/mmc) and F₂ molecules.", "Magnetism: no moments survive from a start with parallel spins.", "Band gap (OFR2): 7.20 eV, direct, at Γ."]}, "run_times": {"this_calculation": ["VASP, OFR2 single point, 2 runs (6 atoms): 28 s (72 k-points, spin-polarised, light settings) and 33 s (300 k-points) on 4 vCPUs (Intel Xeon).", "The learned potential PET-OMat, finite-difference Hessian to precondition DFT's relaxation (6 atoms): 8 s on 4 vCPUs (Intel Xeon).", "VASP, OFR2 relaxation (6 atoms, 72 k-points, 3 steps): 59 s on 4 vCPUs (Intel Xeon).", "VASP, OFR2 single point with band energies (6 atoms, 128 k-points, bands at 111 k-points): 72 s on 4 vCPUs (Intel Xeon).", "Together these used 13 vCPU-minutes."]}}